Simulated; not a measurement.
{"formula": "K4Nb6O17", "space_group": "Pnma", "property": "the optical frequencies, with the atoms that move in each", "method": {"name": "lattice dynamics at Γ, starting from the crystal as relaxed in LDA", "program": "our DFT code", "run_in": "LDA", "as_run": ["Our DFT code calculated the vibrations at Γ by perturbation theory in LDA, for the relaxed crystal."], "in_general": "The harmonic frequencies at the zone centre of the primitive cell are calculated in the ground state's own method and magnetic order, for a metal or an insulator. They leave out the longitudinal shift, anharmonicity and the rest of the zone, so they can't show that a crystal is stable. Against 15 or more crystals' measurements, r²SCAN's and HSE06's highest frequency was typically 2 or 3% off, more if soft. Our DFT code gives the force constants, or VASP the forces on displaced atoms, from which our own scripts take them. The scripts impose the crystal's symmetry and the acoustic sum rule, and find the modes."}, "notes": ["Our DFT code calculated the vibrations at Γ by perturbation theory in LDA, for the relaxed crystal."], "caution": "Some of these results are doubtful; see the notes after them.", "values": {"lowest_optical_vibration_at_Γ_in_cm⁻¹": 18, "highest_vibration_at_Γ_without_the_longitudinal_shift_in_cm⁻¹": 919}, "structure": {"cell": {"a": 32.23, "b": 7.763, "c": 6.388}, "sites": [["K", "4c", 0.0195, 0.25, 0.2282], ["K", "4c", 0.086, 0.25, 0.6639], ["K", "4c", 0.2167, 0.25, 0.3446], ["K", "4c", 0.28, 0.25, 0.8452], ["Nb", "4c", 0.4048, 0.25, 0.3548], ["Nb", "4c", 0.453, 0.25, 0.8101], ["Nb", "8d", 0.1255, 0.0067, 0.2323], ["Nb", "8d", 0.1759, 0.0018, 0.7899], ["O", "4c", 0.0063, 0.25, 0.6288], ["O", "4c", 0.1197, 0.25, 0.2085], ["O", "4c", 0.1714, 0.25, 0.7748], ["O", "4c", 0.3415, 0.25, 0.281], ["O", "4c", 0.3812, 0.25, 0.692], ["O", "4c", 0.4296, 0.25, 0.0995], ["O", "4c", 0.4559, 0.25, 0.5047], ["O", "8d", 0.0666, 0.5112, 0.302], ["O", "8d", 0.1088, 0.5111, 0.9076], ["O", "8d", 0.1484, 0.0047, 0.4979], ["O", "8d", 0.1803, 0.5047, 0.0918], ["O", "8d", 0.2276, 0.5272, 0.7016]], "relaxed_in": "LDA", "starting_structure": "a measured one from the Crystallography Open Database"}, "notes_on_the_results": {"notes": ["Optical vibrations at Γ in cm⁻¹, each with the element that has the largest share of its kinetic energy: 18 (58% Nb), 21 (60% Nb), 22 (×2, 59% Nb), 30 (62% Nb), 31 (64% Nb), 42 (58% Nb), 45 (60% Nb), 61 (52% Nb), 67 (81% K), 69 (43% K), 69 (44% K), 69 (73% K), 70 (95% K), 70 (94% K), 70 (57% Nb), 71 (63% Nb), 74 (53% K), 74 (53% K), 76 (63% K), 77 (58% K), 81 (70% K), 84 (57% Nb), 84 (53% Nb), 85 (71% Nb), 85 (55% K), 85 (72% Nb), 86 (77% K), 88 (42% K), 89 (45% Nb), 91 (70% K), 93 (55% K), 95 (71% K), 96 (80% K), 97 (73% K), 98 (75% K), 100 (77% K), 100 (51% Nb), 100 (50% Nb), 100 (47% Nb), 100 (81% K), 100 (53% Nb), 102 (51% K), 102 (65% K), 103 (68% K), 103 (81% K), 103 (46% K), 104 (54% K), 104 (76% K), 108 (43% O), 109 (72% K), 110 (67% K), 111 (40% K), 111 (54% O), 113 (57% O), 114 (59% K), 114 (41% Nb), 115 (58% K), 115 (78% K), 116 (78% K), 116 (77% K), 117 (42% O), 117 (74% K), 119 (69% K), 120 (68% K), 122 (50% K), 122 (47% K), 124 (71% K), 124 (70% K), 134 (70% K), 135 (53% Nb), 136 (53% Nb), 137 (46% Nb), 138 (47% Nb), 139 (45% O), 141 (65% O), 141 (71% O), 143 (46% K), 144 (46% O), 145 (48% O), 146 (40% O), 148 (68% K), 149 (45% K), 150 (51% O), 153 (42% K), 158 (75% O), 158 (80% O), 160 (70% O), 161 (54% O), 161 (73% O), 165 (50% O), 165 (37% O), 167 (42% K), 170 (86% O), 171 (49% O), 171 (35% Nb), 171 (88% O), 172 (57% K), 175 (65% O), 175 (69% O), 176 (39% O), 182 (69% O), 186 (65% O), 187 (57% O), 187 (64% O), 188 (52% O), 189 (58% O), 190 (75% O), 190 (71% O), 192 (82% O), 192 (71% O), 194 (61% O), 194 (59% O), 197 (77% O), 200 (79% O), 200 (80% O), 201 (71% O), 210 (60% O), 210 (58% O), 215 (53% O), 215 (70% O), 216 (53% O), 218 (62% O), 218 (59% O), 219 (74% O), 220 (54% Nb), 220 (70% O), 222 (49% Nb), 222 (83% O), 222 (77% O), 222 (64% O), 222 (63% O), 223 (58% O), 223 (69% O), 223 (55% O), 227 (45% Nb), 228 (45% Nb), 229 (59% Nb), 230 (58% Nb), 231 (57% O), 232 (54% O), 240 (85% O), 242 (81% O), 246 (68% O), 246 (65% O), 247 (70% O), 247 (67% O), 248 (68% O), 250 (62% O), 251 (88% O), 253 (86% O), 253 (61% O), 256 (57% O), 264 (85% O), 264 (85% O), 266 (82% O), 266 (81% O), 267 (83% O), 267 (86% O), 268 (84% O), 268 (82% O), 269 (56% O), 269 (55% O), 270 (57% O), 270 (58% O), 274 (68% O), 274 (68% O), 274 (68% O), 275 (68% O), 284 (71% O), 285 (72% O), 286 (71% O), 286 (73% O), 294 (82% O), 294 (88% O), 294 (85% O), 294 (82% O), 304 (61% O), 304 (55% O), 305 (54% O), 305 (56% O), 308 (77% O), 308 (80% O), 311 (75% O), 312 (81% O), 317 (79% O), 318 (73% O), 318 (76% O), 319 (72% O), 319 (92% O), 320 (91% O), 320 (92% O), 321 (91% O), 335 (71% O), 335 (72% O), 336 (72% O), 337 (73% O), 344 (88% O), 344 (89% O), 344 (89% O), 344 (88% O), 365 (71% O), 365 (71% O), 370 (79% O), 370 (78% O), 370 (97% O), 371 (97% O), 372 (97% O), 373 (98% O), 381 (57% Nb), 381 (65% Nb), 381 (58% Nb), 381 (63% Nb), 394 (62% O), 397 (53% O), 398 (53% O), 399 (56% O), 408 (91% O), 408 (91% O), 408 (91% O), 409 (91% O), 423 (80% O), 423 (80% O), 424 (73% O), 425 (79% O), 461 (90% O), 465 (92% O), 465 (92% O), 465 (92% O), 467 (95% O), 467 (95% O), 468 (95% O), 468 (95% O), 469 (87% O), 471 (89% O), 471 (89% O), 472 (89% O), 513 (82% O), 514 (82% O), 516 (82% O), 517 (82% O), 531 (90% O), 531 (90% O), 532 (90% O), 532 (90% O), 536 (90% O), 540 (92% O), 541 (91% O), 545 (95% O), 545 (91% O), 546 (91% O), 546 (91% O), 546 (94% O), 546 (91% O), 547 (96% O), 551 (91% O), 553 (91% O), 561 (89% O), 562 (88% O), 563 (91% O), 565 (89% O), 570 (87% O), 570 (87% O), 570 (88% O), 570 (87% O), 574 (88% O), 583 (90% O), 583 (90% O), 583 (91% O), 583 (91% O), 587 (85% O), 588 (86% O), 590 (85% O), 595 (91% O), 595 (91% O), 599 (91% O), 600 (91% O), 620 (94% O), 620 (94% O), 620 (93% O), 620 (93% O), 649 (91% O), 649 (91% O), 650 (91% O), 650 (91% O), 658 (89% O), 658 (88% O), 659 (88% O), 659 (89% O), 701 (92% O), 730 (92% O), 730 (92% O), 733 (93% O), 783 (87% O), 783 (87% O), 806 (87% O), 806 (87% O), 818 (94% O), 835 (95% O), 835 (95% O), 836 (95% O), 862 (91% O), 875 (85% O), 875 (85% O), 880 (86% O), 880 (86% O), 884 (95% O), 884 (95% O), 887 (95% O), 887 (95% O), 897 (99% O), 897 (99% O), 897 (99% O), 897 (99% O), 902 (85% O), 909 (88% O), 914 (95% O), 915 (96% O), 915 (96% O), 915 (92% O), 919 (84% O). In a polar crystal these are the transverse frequencies.", "The lowest frequency is too near zero to tell whether the crystal would distort, since for such a vibration a real one under 20 cm⁻¹ can't be told from an imaginary one.", "Each element's frequency in cm⁻¹, if one of its atoms moved in every primitive cell, all in step, with the other atoms held, as a root mean square over sites and directions: K 125, Nb 311 and O 483. The root mean square of all the frequencies at Γ, with the three acoustic ones as zero, is 413 cm⁻¹."], "on_the_method": {"caveats": ["The lowest frequency is too near zero to tell whether the crystal would distort, since for such a vibration a real one under 20 cm⁻¹ can't be told from an imaginary one."]}}, "run_times": {"this_calculation": ["Our DFT code, LDA DFPT Γ-point phonons with their ground state (108 atoms, 18 k-points): 47 min on 16 vCPUs (AMD EPYC)."]}}